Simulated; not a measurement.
{"formula": "La4Bi2N2S", "space_group": "C2/m", "property": "Bader charges", "method": {"name": "r²SCAN+rVV10, with Bader's analysis of the density", "program": "our DFT code", "known_error": "In our tests on over 100 crystals, our DFT code's and VASP's mean charges of an element differed by 0.01 e in the median, and by about 0.3 e at most, in perchlorates, where our DFT code's match a calculation with all the electrons."}, "notes": ["Sites are numbered by element in the order of the structure's list, and are given only where an element's atoms differ by 0.05 e or more.", "A Bader charge is not an oxidation state: in a salt it's usually smaller, and in an alloy it also counts how the atoms share the space.", "Our own script averages the atoms' charges, and gives any maximum of the density on a bond between two like atoms of a non-metal or metalloid to those atoms.", "Electrons between the atoms, as in an electride, count as an atom's unless the density has a maximum there.", "The values leave out spin–orbit coupling."], "values": {"mean_charges_e": {"La": 1.74, "Bi": -1.12, "N": -1.67, "S": -1.37}, "charges_of_unlike_sites_e": {"La1": 1.8, "La2": 1.68}, "mean_basin_volumes_Å3": {"La": 23.2, "Bi": 47.7, "N": 17.1, "S": 26.6}}, "structure": {"cell": {"a": 15.075, "b": 4.334, "c": 8.148, "beta": 110.57}, "sites": [["La", "4i", 0.2129, 0, 0.1447], ["La", "4i", 0.4736, 0, 0.2172], ["Bi", "4i", 0.1114, 0, 0.5362], ["N", "4i", 0.3272, 0, 0.0102], ["S", "2a", 0, 0, 0]], "relaxed_in": "r²SCAN+rVV10", "starting_structure": "a calculated one from the Alexandria database"}, "ground_state": {"method": "r²SCAN+rVV10", "program": "our DFT code", "energy_above_hull_meV_per_atom": 25, "magnetic_order": "none"}, "run_times": {"this_property": ["Our DFT code, r²SCAN+rVV10 single point with Bader charges (9 atoms, 432 k-points): 18 s on 16 vCPUs (AMD EPYC)."]}}